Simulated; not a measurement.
{"formula": "Y2Pd4Ga5", "space_group": "Fmmm", "property": "plasma frequency and Fermi velocity", "method": {"name": "r²SCAN", "program": "The DFT code and BoltzTraP2 26.3.1", "known_error": "In our tests on 28 metals, its plasma frequencies missed the measured ones by 13% in the median and were mostly too high, most of all in the magnets Fe and FeSn, at 1.7 and 2.6 times the measured."}, "notes": ["BoltzTraP2 interpolated the bands from 1240 irreducible k-points. The sums over the Fermi surface are at 300 K, without spin–orbit coupling. The plasma frequency is Drude's, unscreened. All electrons are taken to have one mean free path λ, which isn't calculated. Correlations that make electrons heavier are left out."], "structure": {"cell": {"a": 5.342, "b": 9.071, "c": 16.409}, "sites": [["Y", "8i", 0, 0, 0.3749], ["Pd", "16m", 0, 0.1612, 0.1304], ["Ga", "4a", 0, 0, 0], ["Ga", "8e", 0.25, 0.25, 0], ["Ga", "8f", 0.25, 0.25, 0.25]], "relaxed_in": "r²SCAN", "starting_structure": "a calculated one from the Alexandria database"}, "values": {"plasma_frequency_eV": 3.6, "rms_fermi_velocity_1e5_m_per_s": 5.77, "resistivity_times_mean_free_path_1e-16_ohm_m2": 23.1, "lowest_plasma_frequency_eV": 3.35, "highest_plasma_frequency_eV": 3.82, "resistivity_times_mean_free_path_along_best_axis_1e-16_ohm_m2": 21.9, "resistivity_times_mean_free_path_along_worst_axis_1e-16_ohm_m2": 24.9}, "ground_state": {"method": "r²SCAN", "program": "dft", "energy_above_hull_meV_per_atom": 34, "magnetic_order": "none"}, "notes_on_the_results": {"notes": ["The plasma frequency is 3.82 eV along a, 3.61 along b and 3.35 along c, with a root mean square of 3.60. On their own k-mesh, these sums have 0.27 states per eV and atom at the Fermi level.", "The resistivity times λ is 21.9 × 10⁻¹⁶ Ω m² along a, 22.8 along b and 24.9 along c, with a harmonic mean of 23.1."]}, "run_times": {"this_property": ["r²SCAN single point with band energies, 7 runs (11 atoms, 240 k-points): from 14 s (bands at 72 k-points) to 39 s (bands at 1,240 k-points) on 16 vCPUs (AMD EPYC), summing to 2.9 min.", "BoltzTraP2, band interpolation and Boltzmann transport, 4 runs (11 atoms, 5 bands): from 6 s (72 irreducible k-points) to 14 s (1,240 irreducible k-points) on 4 vCPUs (AMD EPYC), summing to 37 s.", "Together these used 48 vCPU-minutes."]}}